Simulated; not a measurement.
{"formula": "Hf2PtP2", "space_group": "P6_3/mmc", "property": "electric field gradients and quadrupole couplings", "method": {"name": "r²SCAN", "program": "dft", "known_error": "In our tests on 74 crystals, 83 quadrupole couplings of various elements lay typically 10% from the measured ones, and within 25% four times in five, though small ones can be far off."}, "notes": ["The gradients are for atoms at rest. Vzz is the tensor's principal value of largest size. A coupling is the size of eQVzz/h, for the isotope's tabulated quadrupole moment Q (Stone, IAEA, INDC(NDS)-0833, 2021). A site's number counts its element's sites in the structure's order.", "Spin–orbit coupling is left out, which can move the gradients at and beside Hf and Pt. In our tests it moved some heavy elements' by next to nothing, and Bi's in Bi₂Se₃ by over half."], "caution": "Some of these results are doubtful; see the notes after them.", "values": {"sites": {"Hf": {"Vzz_1e21_V_per_m2": -1.54, "asymmetry": 0.0, "Vzz_axis": "along c", "isotope": "177Hf", "quadrupole_coupling_size_MHz": 126, "highest_NQR_line_MHz": 26.9}, "Pt": {"Vzz_1e21_V_per_m2": null}, "P1": {"Vzz_1e21_V_per_m2": -0.49, "asymmetry": 0.0}, "P2": {"Vzz_1e21_V_per_m2": -0.12, "asymmetry": 0.0}}}, "structure": {"cell": {"a": 3.901, "c": 13.07}, "sites": [["Hf", "4f", "1/3", "2/3", 0.6027], ["Pt", "2b", 0, 0, 0.25], ["P", "2a", 0, 0, 0], ["P", "2c", "1/3", "2/3", 0.25]], "relaxed_in": "r²SCAN", "starting_structure": "a calculated one from the Alexandria database"}, "ground_state": {"method": "r²SCAN", "program": "dft", "energy_above_hull_meV_per_atom": 128, "magnetic_order": "none"}, "notes_on_the_results": {"notes": ["In 10²¹ V/m², Vzz comes out as +22.8 (asymmetry 0.00) at Pt. That isn't given as a value, since it's what is left of large parts that cancel, on which our codes have disagreed.", "At P1 and P2, a coarser mesh of k-points may change the gradient by up to a quarter, or by 0.04 × 10²¹ V/m² where it is small."]}, "run_times": {"this_property": ["r²SCAN single point with electric field gradients (10 atoms, 3,087 k-points): 24 s on 16 vCPUs (Intel Xeon).", "r²SCAN single point with electric field gradients (10 atoms, 1,280 k-points): 30 s on 4 vCPUs (Intel Xeon).", "Together these used 8.4 vCPU-minutes."]}}